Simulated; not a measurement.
{"formula": "TlCeVCl6", "space_group": "P-31c", "property": "refractive index and optical absorption", "method": {"name": "r²SCAN+U+rVV10 by independent particles, moved to HSE06's gap, without excitons, local fields, phonons or spin–orbit coupling", "program": "dft", "known_error": "We have no test on magnets, and in our tests on 54 other crystals with direct gaps over 1.2 eV, it missed the refractive index measured below the gap by 3% on average."}, "notes": ["Spin–orbit coupling, which is left out, splits a partly filled f shell, and may change the gap and this spectrum markedly.", "The onsets share the error of HSE06's gap. In our tests on 44 magnetic insulators of 3d metals, HSE06 missed the measured gap, mostly an edge of absorption, by 0.7 eV on average, and was usually too wide.", "The remaining notes are on the crystal's structure and ground state.", "r²SCAN leaves the 4f electron of trivalent Ce at the Fermi level, which can make an insulator a metal. A partly filled 4f shell has several states in r²SCAN, and a calculation can end in one that is up to 0.1 eV per atom above the lowest.", "Beside the open 4f shell of trivalent Ce, Eu or Yb, the gap in r²SCAN+U+rVV10 usually opens at the 4f levels, and was 4 to 8 times too narrow in our tests on five oxides.", "r²SCAN+U+rVV10 can choose the wrong magnetic order, or give one to a crystal that really has none."], "values": {"refractive_index_at_long_wavelengths": 1.72, "electronic_permittivity": 2.95, "refractive_index_at_589_nm": 1.74, "refractive_index_at_589_nm_by_polarisation": {"across c": 1.75, "along c": 1.72}, "birefringence_at_long_wavelengths": 0.026, "birefringence_at_589_nm": 0.03, "abbe_number": 42, "onset_of_direct_absorption_at_1_per_μm_eV": 4.31, "onset_above_band_gap_eV": 0.56, "onset_of_direct_absorption_at_10_per_μm_eV": 4.35, "direct_absorption_at_589_nm_per_μm": 0, "efficiency_of_an_ideal_solar_cell_0.5_μm_thick_by_direct_absorption_percent": 0.0}, "structure": {"cell": {"a": 6.85, "c": 13.407}, "sites": [["Tl", "2b", 0, 0, 0], ["Ce", "2c", "1/3", "2/3", 0.25], ["V", "2d", "2/3", "1/3", 0.25], ["Cl", "12i", 0.0292, 0.3826, 0.6393]], "relaxed_in": "r²SCAN+U+rVV10 (U = 1 eV on V)", "starting_structure": "a calculated one from the Alexandria database"}, "ground_state": {"method": "r²SCAN+U+rVV10", "program": "dft", "energy_above_hull_meV_per_atom": 75, "magnetic_order": "antiferromagnetic"}, "notes_on_the_results": {"notes": ["Every transition is moved up by 2.56 eV, which makes the least direct gap 3.77 eV, as in HSE06. That is also its band gap, to within 0.02 eV.", "The transition across r²SCAN+U+rVV10's least direct gap is forbidden or nearly so: its Kane energy 2|p|²/m is under 0.01 eV. No transition at that point up to 3.0 eV higher has a mean Kane energy of 1 eV.", "Direct absorption that is under 1 per μm, but can still matter in a thick piece, begins at the least direct gap of 3.77 eV.", "The polarisations' onsets lie close together: their spread, from where one reaches 1 per μm to where all do, is 0.04 eV.", "Up to 11 eV, the mean ε₂, smoothed by 0.1 eV, has 5 peaks, of which the lowest in energy and the most prominent are 0.67 at 4.4 eV, 0.49 at 6.2 eV, 2.5 at 8.0 eV and 5.0 at 9.0 eV.", "The shift exceeds the gap that it corrects, so the strength of the absorption near the edge is uncertain. Where that absorption is strong, the index is uncertain too, even at long wavelengths. In a magnet one shift for all transitions is crude, and those within an ion's own shell, which colour many such crystals, are missing. With Tl, spin–orbit coupling could lower the edge by anything from almost nothing to about 1.2 eV, and no value from this spectrum is corrected for that. If p, d or f levels of Tl form a band edge, spin–orbit coupling mixes them, which can brighten a weak or forbidden transition, though not one that parity forbids. r²SCAN+U+rVV10 misplaces the f levels of Ce, so the transitions from or to them are unreliable."]}, "run_times": {"this_property": ["HSE06 single point with band energies (36 atoms, 9 k-points, bands at 3 k-points, spin-polarised): 31 min on 32 vCPUs (Intel Xeon).", "r²SCAN+U+rVV10 single point with independent-particle optics (36 atoms, 48 k-points, 258 empty bands, k·p interpolation between the k-points, spin-polarised): 48 min on 32 vCPUs (Intel Xeon).", "r²SCAN+U+rVV10 single point with independent-particle optics (36 atoms, 48 k-points, 1 k-point for the optics, 125 empty bands, spin-polarised): 15 min on 16 vCPUs (Intel Xeon).", "Together these used 46 vCPU-hours."]}}